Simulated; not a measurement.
{"formula": "La3Pd3Al8", "space_group": "Immm", "property": "Bader charges", "method": {"name": "r²SCAN, with Bader's analysis of the density", "program": "our DFT code", "known_error": "In our tests on over 100 crystals, our DFT code's and VASP's mean charges of an element differed by 0.01 e in the median, and by about 0.3 e at most, in perchlorates, where our DFT code's match a calculation with all the electrons."}, "notes": ["Sites are numbered by element in the order of the structure's list, and are given only where an element's atoms differ by 0.05 e or more.", "A Bader charge is not an oxidation state: in a salt it's usually smaller, and in an alloy it also counts how the atoms share the space.", "Our own script averages the atoms' charges, and gives any maximum of the density on a bond between two like atoms of a non-metal or metalloid to those atoms.", "Electrons between the atoms, as in an electride, count as an atom's unless the density has a maximum there."], "structure": {"cell": {"a": 4.438, "b": 10.199, "c": 12.549}, "sites": [["La", "2a", 0, 0, 0], ["La", "4i", 0, 0, 0.3158], ["Pd", "2d", 0.5, 0, 0.5], ["Pd", "4h", 0, 0.22, 0.5], ["Al", "8l", 0, 0.2815, 0.1181], ["Al", "8l", 0, 0.361, 0.3322]], "relaxed_in": "r²SCAN", "starting_structure": "a calculated one from the Alexandria database"}, "values": {"mean_charges_e": {"La": 1.36, "Pd": -1.94, "Al": 0.22}, "charges_of_unlike_sites_e": {"La1": 1.28, "La2": 1.4, "Pd1": -1.34, "Pd2": -2.24, "Al1": 0.45, "Al2": -0.01}, "mean_basin_volumes_Å3": {"La": 22.4, "Pd": 26.1, "Al": 17.3}}, "ground_state": {"method": "r²SCAN", "program": "our DFT code", "energy_above_hull_meV_per_atom": 68, "magnetic_order": "none"}, "run_times": {"this_property": ["Our DFT code, r²SCAN single point with Bader charges (14 atoms, 324 k-points): 24 s on 16 vCPUs (AMD EPYC)."]}}